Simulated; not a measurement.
{"formula": "CaPd12Sn3", "space_group": "P4/mmm", "property": "Mössbauer parameters", "of": {"nucleus": "119Sn"}, "method": {"name": "r²SCAN", "program": "dft", "known_error": "In our tests its isomer shifts missed 27 measured ones by 0.12 mm/s on average, and its splittings were typically a quarter off, and too large for tin(II)."}, "notes": ["The parameters are for atoms at rest. Velocities are for the γ ray of 23.87 keV. The splitting has the sign of eQVzz, for the excited level's tabulated quadrupole moment Q of −132 mb (Stone, IAEA, INDC(NDS)-0833, 2021). A site's number counts its element's sites in the structure's order.", "The isomer shift is against CaSnO₃ or SnO₂, from the density at the nucleus by a straight line that is fitted to the measured shifts of 27 sites. How well it ranks similar crystals hasn't been tested.", "Spin–orbit coupling is left out, which can move the gradients at and beside Sn. In our tests it moved some heavy elements' by next to nothing, and Bi's in Bi₂Se₃ by over half."], "structure": {"cell": {"a": 4.034, "c": 16.021}, "sites": [["Ca", "1a", 0, 0, 0], ["Pd", "1c", 0.5, 0.5, 0], ["Pd", "1d", 0.5, 0.5, 0.5], ["Pd", "2h", 0.5, 0.5, 0.2539], ["Pd", "4i", 0, 0.5, 0.1325], ["Pd", "4i", 0, 0.5, 0.3764], ["Sn", "1b", 0, 0, 0.5], ["Sn", "2g", 0, 0, 0.2519]], "relaxed_in": "r²SCAN", "starting_structure": "a calculated one from the Alexandria database"}, "values": {"sites": {"Sn1": {"isomer_shift_mm_per_s": 1.7, "quadrupole_splitting_mm_per_s": 0.02, "Vzz_1e21_V_per_m2": -0.28, "asymmetry": 0, "Vzz_axis": "along c"}, "Sn2": {"isomer_shift_mm_per_s": 1.74, "quadrupole_splitting_mm_per_s": 0.14, "Vzz_1e21_V_per_m2": -1.68, "asymmetry": 0, "Vzz_axis": "along c"}}, "mean_isomer_shift_mm_per_s": 1.73}, "ground_state": {"method": "r²SCAN", "program": "dft", "energy_above_hull_meV_per_atom": 17, "magnetic_order": "none"}, "notes_on_the_results": {"notes": ["By Löwdin's projections, Sn1's valence shell holds 1.43 s and 2.47 p electrons, of which the p orbital along the axis of Vzz holds 0.82 electrons, and the two across it 0.82 each on average; Sn2's valence shell holds 1.44 s and 2.44 p electrons, of which the p orbital along the axis of Vzz holds 0.83 electrons, and the two across it 0.80 each on average. These counts move charge from anions to cations, so they compare only between sites with like neighbours, and to about 0.03 electron. In our tests an imbalance of under 0.2 electron followed the gradient poorly. In a few test crystals an s electron was worth about +3.6 mm/s of shift, and a p electron −0.4."]}, "run_times": {"this_property": ["r²SCAN single point with electric field gradients (16 atoms, 726 k-points): 29 s on 16 vCPUs (Intel Xeon).", "r²SCAN single point with electric field gradients (16 atoms, 324 k-points): 51 s on 4 vCPUs (Intel Xeon).", "r²SCAN single point (16 atoms, 864 k-points): 56 s on 16 vCPUs (Intel Xeon).", "Together these used 26 vCPU-minutes."]}}